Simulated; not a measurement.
{"formula": "CsCdNpI6", "space_group": "C2", "property": "electric field gradients and quadrupole couplings", "method": {"name": "r²SCAN+U (U = 1 eV on Np)", "program": "dft", "known_error": "In our tests on 74 crystals, none a known magnet or with a U, 83 quadrupole couplings lay typically 10% from the measured ones, but small ones can be far off, and in four salts with nearly degenerate d orbitals Fe's Mössbauer splittings were mostly 1.6 to 3 times too large."}, "notes": ["The gradients are for atoms at rest. Vzz is the tensor's principal value of largest size. A coupling is the size of eQVzz/h, for the isotope's tabulated quadrupole moment Q (Stone, IAEA, INDC(NDS)-0833, 2021). A site's number counts its element's sites in the structure's order.", "Spin–orbit coupling is left out, which can move the gradients at and beside Np and I. In our tests it moved some heavy elements' by next to nothing, and Bi's in Bi₂Se₃ by over half.", "The gradients are those of the magnetic state, whose order, uneven filling of the orbitals or slight distortion can give a site a gradient or an asymmetry that the structure's symmetry forbids. Where it makes a site's atoms differ, the largest is given. An NQR line leaves out the hyperfine field of that order, which would split it.", "The remaining notes are on the crystal's structure and ground state.", "The ground state's moments on neptunium are the spins alone, without the orbital moments that spin–orbit coupling brings. The real moments on neptunium, and their order, may be quite different, or they may vanish.", "With spin–orbit coupling a gap in r²SCAN+U is usually too narrow, so it needn't be nearer the real one than the gap without.", "r²SCAN+U can choose the wrong magnetic order, or give one to a crystal that really has none."], "caution": "The crystal's structure or ground state is in some doubt; see the notes after the results.", "values": {"sites": {"Cs": {"Vzz_1e21_V_per_m2": -3.29, "asymmetry": 0.1, "isotope": "133Cs", "quadrupole_coupling_size_MHz": 0.273, "highest_NQR_line_MHz": 0.058}, "Cd": {"Vzz_1e21_V_per_m2": -0.7, "asymmetry": 0.17}, "Np": {"Vzz_1e21_V_per_m2": null}, "I1": {"Vzz_1e21_V_per_m2": -18.7, "asymmetry": 0.74, "Vzz_axis": "at 90° to its shortest bond (to Cd)", "isotope": "127I", "quadrupole_coupling_size_MHz": 311, "highest_NQR_line_MHz": 85.8}, "I2": {"Vzz_1e21_V_per_m2": -18.8, "asymmetry": 0.69, "Vzz_axis": "at 89° to its shortest bond (to Cd)", "isotope": "127I", "quadrupole_coupling_size_MHz": 313, "highest_NQR_line_MHz": 87.3}, "I3": {"Vzz_1e21_V_per_m2": -19.2, "asymmetry": 0.71, "Vzz_axis": "at 89° to its shortest bond (to Cd)", "isotope": "127I", "quadrupole_coupling_size_MHz": 319, "highest_NQR_line_MHz": 88.4}}}, "structure": {"cell": {"a": 7.979, "b": 13.605, "c": 8.685, "beta": 89.87}, "sites": [["Cs", "2a", 0, 0, 0], ["Cd", "2b", 0, 0.6662, 0.5], ["Np", "2b", 0, 0.3322, 0.5], ["I", "4c", 0.136, 0.5049, 0.2956], ["I", "4c", 0.1754, 0.8152, 0.2986], ["I", "4c", 0.1963, 0.1805, 0.2947]], "relaxed_in": "r²SCAN+U (U = 1 eV on Np)", "starting_structure": "a calculated one from the Alexandria database"}, "ground_state": {"method": "r²SCAN+U", "program": "dft", "energy_above_hull_meV_per_atom": 31, "magnetic_order": "ferromagnetic", "kind_of_order_is_decided_in_this_method": false}, "notes_on_the_results": {"notes": ["In 10²¹ V/m², Vzz comes out as −5.84 (asymmetry 0.31) at Np. That isn't given as a value, since the f shell may be partly filled, and this calculation can't be relied on for which of its orbitals are filled.", "By Löwdin's projections, I1's p orbital along the axis of Vzz holds 1.89 electrons, and the two across it 1.76 each on average; I2's p orbital along the axis of Vzz holds 1.89 electrons, and the two across it 1.76 each on average; I3's p orbital along the axis of Vzz holds 1.89 electrons, and the two across it 1.76 each on average. These counts move charge from anions to cations, so they compare only between sites with like neighbours, and to about 0.03 electron. In our tests an imbalance of under 0.2 electron followed the gradient poorly.", "The remaining notes are on the crystal's structure and ground state.", "The magnetic order is undecided, since the lowest states are too close to rank with confidence. The spins lie 7.9 Å or more apart and hardly couple, so they would be paramagnetic at all but the lowest temperatures.", "The electrons with a U may settle in several states, and this is the lowest that a search found in this cell. An order of f orbitals can distort a crystal far more here than it really does."]}, "run_times": {"this_property": ["r²SCAN+U single point with electric field gradients (9 atoms, 96 k-points, spin-polarised): 1.8 min on 16 vCPUs (Intel Xeon).", "r²SCAN+U single point (9 atoms, 96 k-points, spin-polarised): 2.5 min on 16 vCPUs (Intel Xeon).", "Together these used 68 vCPU-minutes."]}}